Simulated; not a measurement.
{"formula": "Ba2PdCu2", "space_group": "C2/m", "property": "Bader charges", "method": {"name": "r²SCAN, with Bader's analysis of the density", "program": "our DFT code", "known_error": "In our tests on over 100 crystals, our DFT code's and VASP's mean charges of an element differed by 0.01 e in the median, and by about 0.3 e at most, in perchlorates, where our DFT code's match a calculation with all the electrons."}, "notes": ["Sites are numbered by element in the order of the structure's list, and are given only where an element's atoms differ by 0.05 e or more.", "A Bader charge is not an oxidation state: in a salt it's usually smaller, and in an alloy it also counts how the atoms share the space.", "Our own script averages the atoms' charges, and gives any maximum of the density on a bond between two like atoms of a non-metal or metalloid to those atoms.", "Electrons between the atoms, as in an electride, count as an atom's unless the density has a maximum there."], "structure": {"cell": {"a": 11.71, "b": 4.496, "c": 11.686, "beta": 115.6}, "sites": [["Ba", "4i", 0.097, 0, 0.3902], ["Ba", "4i", 0.2973, 0, 0.8641], ["Pd", "4i", 0.4358, 0, 0.1838], ["Cu", "4i", 0.0335, 0, 0.9147], ["Cu", "4i", 0.4056, 0, 0.3912]], "relaxed_in": "r²SCAN", "starting_structure": "a calculated one from the Alexandria database"}, "values": {"mean_charges_e": {"Ba": 1.15, "Pd": -1.04, "Cu": -0.63}, "charges_of_unlike_sites_e": {"Ba1": 1.09, "Ba2": 1.22, "Cu1": -0.45, "Cu2": -0.81}, "mean_basin_volumes_Å3": {"Ba": 29.8, "Pd": 28.6, "Cu": 25.3}}, "ground_state": {"method": "r²SCAN", "program": "our DFT code", "energy_above_hull_meV_per_atom": 64, "magnetic_order": "none"}, "run_times": {"this_property": ["Our DFT code, r²SCAN single point with Bader charges (10 atoms, 400 k-points): 33 s on 16 vCPUs (AMD EPYC)."]}}